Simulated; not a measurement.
{"reaction": "[RuO(OH)₄] + C₆H₈O₇ ⇌ [RuO₂(C₆H₆O₇)(H₂O)] + 2 H₂O", "what": "Exchange of hydroxide, oxide or water for C₆H₈O₇, to give Ru(VI) with 1 × citrate, at a net charge of 0", "ligand": {"name": "citrate", "as_a_neutral_molecule": "C₆H₈O₇", "SMILES_without_its_movable_protons,_and_with_its_donors_numbered": "[O-:1]C(CC([O-:4])=[O:5])(CC([O-:6])=[O:7])C([O-:2])=[O:3]"}, "about": "An equilibrium in water at 25 °C and infinite dilution, of the sort that decides what wet etches, cleans and polishes dissolve and keep in solution. A complex here has one central atom, and is given in its lowest form found, with whatever number of bound waters that has. Ions and ligands are crossed to fill series, so many of these species would really precipitate, polymerise or react further, or form too slowly to be seen, and none of that is considered.", "series": ["Exchange of hydroxide, oxide or water for C₆H₈O₇, to give M(VI) with 1 × citrate, at a net charge of 0", "Exchange of hydroxide, oxide or water for L, with a charge of 0, to give Ru(VI) with 1 × L, at a net charge of 0", "Exchange of hydroxide, oxide or water for C₆H₈O₇, to give Ru(VI) with n × citrate, at a net charge of 0", "Exchange of hydroxide, oxide or water for C₆H₈O₇, to give Ru(VI) with 1 × citrate, at a net charge of q"], "method": {"solvent": "There are two models of the water, both inside a continuum. The fuller one gives each solute 12 explicit outer waters, beyond any that are bound to its centre. The other has no outer waters. The continuum has no hydrogen bonds, and hydrates small or highly charged ions too weakly, so without outer waters a reaction that neutralises charge is often too favourable by many powers of ten.", "structures": "The learned potential OrbMol-v2, with a cheap continuum and corrections from DFT, searched the number of bound waters, the donors, the protons' places, the shape and the conformation. The lowest forms were then relaxed in B3LYP-D4 by PySCF, in C-PCM water with SMD's radii, with def2-SVP on H to F, def2-TZVP on heavier atoms (less the main groups' f functions), and diffuse functions on N, chalcogens and halogens. They were ranked by their free energy in ωB97M-V, the main method, less 8 kJ/mol for each bound water, which is our estimate of its gain from outer waters. The lowest was given outer waters, as were any close second and any likely form with one or two more bound waters, which may last only among outer ones. The lowest of those was then taken, by that method and the potential's vibrations, or by DFT's own where those were in doubt. It's used in every method. The model with no outer waters uses the form from which that cluster was begun, which needn't be its own lowest. Except under its clusters, a species is described below as it is with no outer waters.", "outer_waters": "The learned potential searched about 250 arrangements of the outer waters on that form, and B3LYP-D4 relaxed the whole of the likeliest cluster in which the solute keeps its protons and ligands. Its vibrations are from one-sided differences of DFT's forces, less the potential's estimate of their anharmonic error. A solute X has the chemical potential of X(H₂O)₁₂, less that of (H₂O)₁₂ at a twelfth of the liquid's concentration. One minimum so stands for the liquid's many arrangements. Bound waters may come off as it relaxes, which leaves more than 12 outer ones, and those further ones are subtracted at water's own chemical potential. The solute's conformation isn't searched again among the waters, so it may keep an inner hydrogen bond that they would really open. A free ligand, or an ion with only water's ligands, usually has the mean of two or three independent searches. Any CCSD(T) value with outer waters is ωB97M-V's, plus what CCSD(T) changes in the reaction without them, in which each proton is for this counted as H₃O⁺ less H₂O. There is none if a species has another form among the waters.", "free_energies": "All methods share the terms for nuclear motion: a rigid rotor with B3LYP-D4's unscaled harmonic vibrations, from differences of its forces, with Grimme's free-rotor entropy for modes under about 100 cm⁻¹. Small imaginary wavenumbers, which waters' nearly free turns often give, count as real. The terms include the spin's multiplicity and the symmetry number, which for a complex and its clusters is that of its donors on the nearest ideal polyhedron, halved if it's chiral and its ligand isn't. A linear complex has the whole molecule's, if that is larger. Other forms, conformers and orbital degeneracy aren't counted. Solutes are at 1 mol/L, and water is the pure liquid.", "stand_ins": "So it searched again, with a closed-shell element standing in for the centre, for the outer waters of [RuO(OH)₄], and for the outer waters of [RuO₂(C₆H₆O₇)(H₂O)]. DFT relaxed both results with the real element, and the second was taken if it was clearly lower or a new form.", "open_forms": "Where one of the free ligand's lowest forms was closed by a hydrogen bond from an acidic OH, its open conformers were searched too, and the lowest was also given outer waters, unless it lay far higher.", "energies": "Final energies are single points by PySCF, in the def2-TZVPD basis with density fitting, in SMD's continuum of water at 25 °C, with SMD18's radii for Br and I and at least 2 Å for each metal. Elements past Kr have def2's scalar-relativistic core potentials, and there is no other relativity, no spin–orbit coupling and no counterpoise correction. The second continuum is C-PCM, with 1.2 times the van der Waals radii (1.32 Å for H, and at least 2.4 Å for metals) and no surface tensions. The values in a vacuum are on the same structures. There most ions with two or more negative charges don't bind their last electrons, which only the basis holds in. Open shells are unrestricted. Several fillings of the centre's open shell were tried where its levels lie close.", "water": "With outer waters, a water molecule's chemical potential is the step from (H₂O)₁₂ to (H₂O)₁₃, by the means of about 16 searches of each. Without them, it's that of one molecule in the continuum, at 55.34 mol/L.", "properties": "Charges, spins and Wiberg's bond orders are of ωB97M-V's orbitals in SMD, in intrinsic atomic orbitals that are built on the free atoms' Hartree–Fock orbitals. The frontier levels are that calculation's too, where the lowest empty one is often a diffuse state, and the dipole is about the centre of mass.", "tests": "Of 464 species that were searched again with twice the starts, 13 came out over 14 kJ/mol lower with outer waters, which is 2.5 powers of ten in a constant, and 13 as much higher. The largest fall was 25 kJ/mol. Of 925 searches of outer waters on ions that had several, 1 ended over 25 kJ/mol above their middle one, or the lower of two. Such a stray is left out, but wouldn't be noticed in a complex with a ligand, which nearly always has only one. In 189 reactions with no outer waters, ωB97M-V/def2-QZVPPD was 2.9 kJ/mol from the main method on average (4.2% of their free energies' mean size). In 189 reactions with no outer waters, ωB97M-V by Psi4 was 0.9 kJ/mol from the main method on average (1.3% of their free energies' mean size).", "runs": "The runs below include those on rival forms, whose warnings needn't apply to the forms that are used."}, "doubts": ["Some of these results are doubtful; see the notes after them."], "results": [{"model": "with 12 outer waters", "equation": "[RuO(OH)₄] + C₆H₈O₇ ⇌ [RuO₂(C₆H₆O₇)(H₂O)] + 2 H₂O", "known_error": "We found too few measured constants of this sort to check it. As a rough guide, this is the check of our binding constants. Against 553 binding constants that were measured, or follow from measured constants, ωB97M-V's values with 12 outer waters were 2.5 powers of ten off on average (50% of their mean size), with a mean error of +1.8.", "scatter": "Independent searches of one solute's outer waters scatter by about 6 kJ/mol, which here is a standard deviation of about 1.3 in the value.", "log₁₀ K of exchange": {"ωB97M-V": 6.4, "PBE0-D3(BJ)": 8.7, "r²SCAN-D4": 6.2}, "agreement": "The 3 methods agree in sign, and span 2.5, or 39% of ωB97M-V's value. They share the structures and the model of the water, whose errors aren't in that spread."}, {"model": "with no outer waters", "equation": "[RuO(OH)₄] + C₆H₈O₇ ⇌ [RuO₂(C₆H₆O₇)(H₂O)] + 2 H₂O", "known_error": "We found too few measured constants of this sort to check it. As a rough guide, this is the check of our binding constants. Against 553 binding constants that were measured, or follow from measured constants, ωB97M-V's values with no outer waters were 9.3 powers of ten off on average (185% of their mean size), with a mean error of +9.3.", "log₁₀ K of exchange": {"ωB97M-V": 1.4, "PBE0-D3(BJ)": 2.6, "r²SCAN-D4": 1.3, "LC-ωPBE-D3(BJ)": 4.3}, "agreement": "The 4 methods agree in sign, and span 3.0, or 214% of ωB97M-V's value. They share the structures and the model of the water, whose errors aren't in that spread.", "in_another_continuum": {"ωB97M-V in C-PCM": -1.1}}], "free_energy's_parts_kJ_per_mol": {"ωB97M-V energy in a vacuum": 138.0, "ωB97M-V SMD solvation": -123.3, "B3LYP-D4 nuclear motion, with spin and symmetry": -22.5, "total with no outer waters": -7.7, "ωB97M-V change to the model with outer waters": -28.7, "total with 12 outer waters": -36.4}, "species": [{"species": "[RuO(OH)₄]", "spin": "singlet", "spins_tried": ["triplet", "singlet"], "coordination_number": 5, "shape": "distorted square pyramidal", "bonds_to_the_centre": [{"donor": "O", "B3LYP-D4_lengths_Å": [1.636], "ωB97M-V_bond_orders": [1.68]}, {"donor": "OH", "B3LYP-D4_lengths_Å": [1.892, 1.893, 1.893, 1.893], "ωB97M-V_bond_orders": [0.7, 0.7, 0.7, 0.7]}], "ωB97M-V_charges_e": {"Ru": 1.88, "OH, on average": -0.37, "O": -0.41}, "most_positive_proton": {"on": "O", "ωB97M-V_charge_e": 0.408, "B3LYP-D4_bond_length_Å": 0.976}, "ωB97M-V_levels_eV": {"highest filled": -11.274, "lowest empty": -1.442}, "ωB97M-V_dipole_D": 0.6, "ωB97M-V_SMD_solvation_energy_kJ_per_mol": -49.8, "B3LYP-D4_zero_point_energy_kJ_per_mol": 158.2, "symmetry_number": 4, "searched": {"relaxations by the learned potential": 660, "constitutions ranked by DFT": 39, "forms that DFT began to relax": 20}, "other_forms": [{"form": "[RuO₂(OH)₂(H₂O)]", "spin": "triplet", "shape": "trigonal bipyramidal", "donors": {"O": 2, "OH": 2, "H₂O": 1}, "free_energy_above_it_with_no_outer_waters_kJ_per_mol": {"ωB97M-V": 28.6, "PBE0-D3(BJ)": 22.5, "r²SCAN-D4": 25.8, "LC-ωPBE-D3(BJ)": 19.2}}], "forms_compared_with_outer_waters": {"about": "Each is from its own search, and as DFT left it. Their free energies are by ωB97M-V and the learned potential's vibrations, and are unsure by about 10 kJ/mol. ", "forms": [{"form": "[RuO(OH)₄]", "spin": "singlet", "shape": "square pyramidal", "donors": {"OH": 4, "O": 1}, "free_energy_kJ_per_mol": 0}, {"form": "[RuO₂(OH)₂(H₂O)]", "spin": "triplet", "shape": "trigonal bipyramidal", "donors": {"O": 2, "OH": 2, "H₂O": 1}, "free_energy_kJ_per_mol": 9}]}, "its_clusters_with_outer_waters": [{"hydrogen_bonds_given_to_the_outer_waters": 3, "hydrogen_bonds_taken_from_them": 4, "ωB97M-V_charge_on_them_e": 0.06, "B3LYP-D4_bonds_to_the_centre_Å": {"O": [1.637], "OH": [1.889, 1.89, 1.891, 1.909]}, "ωB97M-V_chemical_potential_less_that_with_no_outer_waters_kJ_per_mol": 18.0}, {"hydrogen_bonds_given_to_the_outer_waters": 4, "hydrogen_bonds_taken_from_them": 5, "ωB97M-V_charge_on_them_e": 0.05, "B3LYP-D4_bonds_to_the_centre_Å": {"O": [1.636], "OH": [1.89, 1.891, 1.895, 1.902]}, "ωB97M-V_chemical_potential_less_that_with_no_outer_waters_kJ_per_mol": 11.6}, {"hydrogen_bonds_given_to_the_outer_waters": 3, "hydrogen_bonds_taken_from_them": 5, "ωB97M-V_charge_on_them_e": 0.02, "B3LYP-D4_bonds_to_the_centre_Å": {"O": [1.636], "OH": [1.887, 1.889, 1.899, 1.905]}, "ωB97M-V_chemical_potential_less_that_with_no_outer_waters_kJ_per_mol": 22.0}]}, {"species": "C₆H₈O₇", "spin": "singlet", "the_ligands'_movable_protons_are_on": {"alcohol O": 1, "carboxyl O (like atom 4)": 2, "carboxyl O (like atom 2)": 1}, "most_positive_proton": {"on": "O", "ωB97M-V_charge_e": 0.437, "B3LYP-D4_bond_length_Å": 0.977}, "ωB97M-V_most_negative_donor's_charge_e": -0.63, "ωB97M-V_levels_eV": {"highest filled": -10.718, "lowest empty": 0.805}, "ωB97M-V_dipole_D": 6.27, "ωB97M-V_SMD_solvation_energy_kJ_per_mol": -93.7, "B3LYP-D4_zero_point_energy_kJ_per_mol": 398.0, "symmetry_number": 1, "searched": {"relaxations by the learned potential": 528, "constitutions ranked by DFT": 5, "forms that DFT began to relax": 12}, "other_forms": [{"form": "C₆H₈O₇", "spin": "singlet", "the_ligands'_movable_protons_are_on": {"alcohol O": 1, "carboxyl O (like atom 4)": 2, "carboxyl O (like atom 2)": 1}, "conformation": "closed by a hydrogen bond from an acidic OH to another of its oxygens", "free_energy_above_it_with_no_outer_waters_kJ_per_mol": {"ωB97M-V": 4.2, "PBE0-D3(BJ)": 1.1, "r²SCAN-D4": 2.1, "LC-ωPBE-D3(BJ)": 2.2}}], "forms_compared_with_outer_waters": {"about": "Each is from its own search, and as DFT left it. Their free energies are by ωB97M-V and the learned potential's vibrations, and are unsure by about 10 kJ/mol. ", "forms": [{"form": "C₆H₈O₇", "spin": "singlet", "the_ligands'_movable_protons_are_on": {"alcohol O": 1, "carboxyl O (like atom 4)": 2, "carboxyl O (like atom 2)": 1}, "free_energy_kJ_per_mol": 0}, {"form": "C₆H₈O₇", "spin": "singlet", "the_ligands'_movable_protons_are_on": {"alcohol O": 1, "carboxyl O (like atom 4)": 2, "carboxyl O (like atom 2)": 1}, "conformation": "closed by a hydrogen bond from an acidic OH to another of its oxygens", "free_energy_kJ_per_mol": 3}]}, "its_clusters_with_outer_waters": [{"hydrogen_bonds_given_to_the_outer_waters": 3, "hydrogen_bonds_taken_from_them": 6, "ωB97M-V_charge_on_them_e": 0.13, "ωB97M-V_chemical_potential_less_that_with_no_outer_waters_kJ_per_mol": -11.0}, {"hydrogen_bonds_given_to_the_outer_waters": 3, "hydrogen_bonds_taken_from_them": 5, "ωB97M-V_charge_on_them_e": 0.15, "ωB97M-V_chemical_potential_less_that_with_no_outer_waters_kJ_per_mol": -15.3}, {"hydrogen_bonds_given_to_the_outer_waters": 3, "hydrogen_bonds_taken_from_them": 6, "ωB97M-V_charge_on_them_e": 0.14, "ωB97M-V_chemical_potential_less_that_with_no_outer_waters_kJ_per_mol": -0.6}]}, {"species": "[RuO₂(C₆H₆O₇)(H₂O)]", "spin": "triplet", "spins_tried": ["triplet", "singlet"], "ωB97M-V_⟨S²⟩": 2.01, "coordination_number": 5, "shape": "trigonal bipyramidal", "opposite_each_other": ["H₂O and carboxyl O (like atom 2) of C₆H₆O₇"], "bonds_to_the_centre": [{"donor": "alcohol O of C₆H₆O₇", "B3LYP-D4_lengths_Å": [1.866], "ωB97M-V_bond_orders": [0.68]}, {"donor": "carboxyl O (like atom 2) of C₆H₆O₇", "B3LYP-D4_lengths_Å": [1.991], "ωB97M-V_bond_orders": [0.46]}, {"donor": "O", "B3LYP-D4_lengths_Å": [1.711, 1.711], "ωB97M-V_bond_orders": [1.49, 1.49]}, {"donor": "H₂O", "B3LYP-D4_lengths_Å": [2.123], "ωB97M-V_bond_orders": [0.28]}], "ωB97M-V_charges_e": {"Ru": 1.76, "C₆H₆O₇": -0.96, "O, on average": -0.51, "H₂O": 0.22}, "ωB97M-V_spin_on_the_centre": 0.88, "the_ligands'_movable_protons_are_on": {"carboxyl O (like atom 4)": 2}, "most_positive_proton": {"on": "O", "ωB97M-V_charge_e": 0.454, "B3LYP-D4_bond_length_Å": 0.975}, "ωB97M-V_levels_eV": {"highest filled": -10.321, "lowest empty": -2.193}, "ωB97M-V_dipole_D": 18.84, "ωB97M-V_SMD_solvation_energy_kJ_per_mol": -205.2, "B3LYP-D4_zero_point_energy_kJ_per_mol": 426.3, "symmetry_number": 1, "searched": {"relaxations by the learned potential": 616, "constitutions ranked by DFT": 64, "forms that DFT began to relax": 18}, "other_forms": [{"form": "[RuO(C₆H₆O₇)(OH)₂]", "spin": "singlet", "shape": "square pyramidal", "donors": {"alcohol O of C₆H₆O₇": 1, "carboxyl O (like atom 2) of C₆H₆O₇": 1, "O": 1, "OH": 2}, "the_ligands'_movable_protons_are_on": {"carboxyl O (like atom 4)": 2}, "free_energy_above_it_with_no_outer_waters_kJ_per_mol": {"ωB97M-V": -18.1, "PBE0-D3(BJ)": -14.4, "r²SCAN-D4": -21.3, "LC-ωPBE-D3(BJ)": -7.4}}, {"form": "[RuO(C₆H₆O₇)(OH)₂(H₂O)]", "spin": "singlet", "shape": "octahedral", "donors": {"alcohol O of C₆H₆O₇": 1, "carboxyl O (like atom 2) of C₆H₆O₇": 1, "O": 1, "OH": 2, "H₂O": 1}, "the_ligands'_movable_protons_are_on": {"carboxyl O (like atom 4)": 2}, "free_energy_above_it_with_no_outer_waters_kJ_per_mol": {"ωB97M-V": 18.6, "PBE0-D3(BJ)": 25.7, "r²SCAN-D4": 8.8, "LC-ωPBE-D3(BJ)": 36.9}}, {"form": "[RuO₂(C₆H₆O₇)(H₂O)₂]", "spin": "triplet", "shape": "octahedral", "donors": {"alcohol O of C₆H₆O₇": 1, "carboxyl O (like atom 2) of C₆H₆O₇": 1, "O": 2, "H₂O": 2}, "the_ligands'_movable_protons_are_on": {"carboxyl O (like atom 4)": 2}, "free_energy_above_it_with_no_outer_waters_kJ_per_mol": {"ωB97M-V": 26.6, "PBE0-D3(BJ)": 26.0, "r²SCAN-D4": 14.2, "LC-ωPBE-D3(BJ)": 34.3}}], "B3LYP-D4_harmonic_wavenumbers_cm⁻¹": "21 31 56 63 73 104 108 144 152 162 174 222 229 236 258 266 269 295 341 361 368 397 443 487 518 554 557 595 619 650 650 677 692 723 815 818 858 858 889 903 916 935 954 1064 1099 1144 1171 1189 1224 1258 1268 1300 1331 1384 1394 1413 1427 1603 1724 1758 1778 3065 3072 3128 3145 3688 3696 3732 3768", "B3LYP-D4_atoms_Å": "Ru 0.000 0.000 0.000; O 1.814 0.395 0.194; C 2.423 0.256 1.482; C 3.036 1.602 1.886; C 2.039 2.732 2.021; O 0.872 2.576 2.319; O 2.508 3.968 1.835; C 3.556 -0.776 1.380; C 3.106 -2.145 0.933; O 4.000 -2.746 0.148; O 2.062 -2.670 1.270; C 1.332 -0.196 2.481; O 0.144 -0.367 1.951; O 1.565 -0.382 3.662; H 3.817 1.865 1.159; H 3.531 1.493 2.865; H 4.329 -0.394 0.701; H 4.019 -0.896 2.373; O -0.602 -1.554 -0.386; O 0.155 0.439 -2.071; O -1.244 1.164 0.163; H 0.439 1.355 -2.251; H 0.797 -0.136 -2.527; H 3.449 3.977 1.582; H 3.693 -3.648 -0.071", "forms_compared_with_outer_waters": {"about": "Each is from its own search, and as DFT left it. Their free energies are by ωB97M-V and B3LYP-D4's vibrations, since the learned potential's were in doubt here.", "forms": [{"form": "[RuO₂(C₆H₆O₇)(H₂O)]", "spin": "triplet", "shape": "trigonal bipyramidal", "donors": {"alcohol O of C₆H₆O₇": 1, "carboxyl O (like atom 2) of C₆H₆O₇": 1, "O": 2, "H₂O": 1}, "the_ligands'_movable_protons_are_on": {"carboxyl O (like atom 4)": 2}, "free_energy_kJ_per_mol": 0}, {"form": "[RuO(C₆H₆O₇)(OH)₂]", "spin": "singlet", "shape": "square pyramidal", "donors": {"alcohol O of C₆H₆O₇": 1, "carboxyl O (like atom 2) of C₆H₆O₇": 1, "O": 1, "OH": 2}, "the_ligands'_movable_protons_are_on": {"carboxyl O (like atom 4)": 2}, "free_energy_kJ_per_mol": 15}]}, "its_clusters_with_outer_waters": [{"hydrogen_bonds_given_to_the_outer_waters": 4, "hydrogen_bonds_taken_from_them": 6, "ωB97M-V_charge_on_them_e": 0.25, "B3LYP-D4_bonds_to_the_centre_Å": {"alcohol O of C₆H₆O₇": [1.883], "carboxyl O (like atom 2) of C₆H₆O₇": [2.018], "O": [1.709, 1.709], "H₂O": [2.052]}, "ωB97M-V_chemical_potential_less_that_with_no_outer_waters_kJ_per_mol": -38.5}], "the_first_cluster's_B3LYP-D4_atoms_Å": "Ru 0.000 0.000 0.000; O 1.738 0.527 -0.495; C 2.802 0.415 0.457; C 3.364 1.827 0.746; C 2.250 2.838 0.912; O 1.510 2.821 1.890; O 2.068 3.725 -0.045; C 3.925 -0.442 -0.128; C 3.540 -1.865 -0.430; O 4.496 -2.548 -1.027; O 2.448 -2.345 -0.148; C 2.228 -0.222 1.742; O 0.941 -0.412 1.737; O 2.944 -0.510 2.693; H 4.031 2.114 -0.075; H 3.951 1.793 1.674; H 4.289 0.026 -1.056; H 4.777 -0.455 0.569; O -0.633 -1.577 -0.181; O -0.642 0.544 -1.872; O -1.122 1.061 0.732; H -0.478 1.538 -1.974; H -0.132 0.029 -2.593; H 2.742 3.668 -0.816; H 4.252 -3.546 -1.098; O -0.237 3.126 -1.895; H 0.527 3.292 -1.313; H -1.010 3.537 -1.421; O 1.052 -3.274 -2.413; H 1.541 -3.085 -1.585; H 1.628 -3.875 -2.909; O -2.238 4.133 -0.418; H -2.509 5.036 -0.641; H -1.773 4.208 0.455; O 3.919 -5.051 -1.031; H 4.703 -5.598 -1.192; H 3.711 -5.158 -0.062; O -0.895 4.212 1.963; H -0.018 3.766 1.910; H -0.700 5.113 2.264; O 3.298 -5.070 1.591; H 3.744 -4.282 1.998; H 3.580 -5.827 2.126; O 3.680 3.595 -2.047; H 3.405 2.756 -2.501; H 3.475 4.307 -2.672; O 2.658 1.281 -3.077; H 2.253 1.049 -2.216; H 1.956 1.761 -3.580; O 4.570 -2.906 2.665; H 5.341 -2.731 2.078; H 4.041 -2.086 2.648; O 0.710 2.700 -4.431; H 0.280 3.021 -3.606; H 1.069 3.493 -4.856; O 6.684 -2.494 0.888; H 6.144 -2.546 0.077; H 7.278 -3.259 0.842; O 0.664 -0.847 -3.619; H 0.838 -1.732 -3.206; H 1.529 -0.401 -3.655"}], "notes_on_the_results": {"doubts": ["[RuO(OH)₄]: In a cluster with outer waters: It has an imaginary wavenumber of 113i cm⁻¹, which was counted as real, so it may not be a minimum."]}, "run_times": ["a search by a learned potential (OrbMol-v2, with a cheap continuum), with single points by B3LYP-D4 in C-PCM water in PySCF, 3 runs (3 to 13 atoms): 18 to 160 s each on 8 vCPUs (AMD EPYC).", "relaxation of the likeliest forms by B3LYP-D4 in C-PCM water, in PySCF, 6 runs (10 to 21 atoms): 38 to 549 s each on 8 vCPUs (AMD EPYC, Intel Xeon).", "a search by a learned potential (OrbMol-v2, with a cheap continuum), with single points and forces by B3LYP-D4 in C-PCM water in PySCF, 3 runs (13 atoms): 103 to 209 s each on 8 vCPUs (AMD EPYC, Intel Xeon).", "relaxation of the likeliest forms by B3LYP-D4 in C-PCM water, in PySCF, 2 runs (3 to 10 atoms): 17 to 259 s each on 4 vCPUs (AMD EPYC, Intel Xeon).", "vibrations by B3LYP-D4 in C-PCM water, in PySCF, 3 runs (3 to 10 atoms): 5 to 292 s each on 4 vCPUs (AMD EPYC).", "def2-TZVPD single points in PySCF, in four functionals in SMD water, and in ωB97M-V also in C-PCM and a vacuum, 14 runs (3 to 21 atoms): 11 to 1,113 s each on 4 vCPUs (AMD EPYC, Intel Xeon).", "a search for forms with more bound waters by a learned potential (OrbMol-v2, with a cheap continuum), with single points by B3LYP-D4 in C-PCM water in PySCF, 2 runs (13 to 28 atoms): 35 to 184 s each on 8 vCPUs (AMD EPYC, Intel Xeon).", "a search of outer waters by a learned potential (OrbMol-v2, with a cheap continuum), 14 runs (46 to 61 atoms): 585 to 1,442 s each on 32 vCPUs (AMD EPYC, Intel Xeon).", "relaxation with outer waters by B3LYP-D4 in C-PCM water, in PySCF, 18 runs (46 to 57 atoms): 502 to 1,584 s each on 16 vCPUs (AMD EPYC, Intel Xeon).", "a search of outer waters by a learned potential (OrbMol-v2, with a cheap continuum), with a closed-shell stand-in for the centre, 8 runs (46 to 61 atoms): 616 to 1,884 s each on 32 vCPUs (AMD EPYC, Intel Xeon).", "def2-TZVPD single points in PySCF, in three functionals in SMD water, 6 runs (46 atoms): 940 to 1,621 s each on 16 vCPUs (AMD EPYC, Intel Xeon).", "vibrations with outer waters by B3LYP-D4 in C-PCM water, in PySCF, 25 runs (46 to 61 atoms): 1,044 to 5,873 s each on 32 vCPUs (AMD EPYC, Intel Xeon).", "a search by a learned potential (OrbMol-v2, with a cheap continuum), with single points by B3LYP-D4 in C-PCM water in PySCF (21 atoms): 308 s on 16 vCPUs (AMD EPYC).", "a search by a learned potential (OrbMol-v2, with a cheap continuum), with single points and forces by B3LYP-D4 in C-PCM water in PySCF, 3 runs (21 to 31 atoms): 368 to 3,244 s each on 16 vCPUs (AMD EPYC).", "vibrations by B3LYP-D4 in C-PCM water, in PySCF, 4 runs (21 to 28 atoms): 385 to 1,876 s each on 16 vCPUs (AMD EPYC).", "def2-TZVPD single points in PySCF, in three functionals in SMD water, 8 runs (57 to 61 atoms): 830 to 2,806 s each on 32 vCPUs (AMD EPYC, Intel Xeon).", "relaxation of the likeliest forms by B3LYP-D4 in C-PCM water, in PySCF, 2 runs (28 to 31 atoms): 1,661 to 3,280 s each on 16 vCPUs (AMD EPYC, Intel Xeon).", "def2-TZVPD single points in PySCF, in four functionals in SMD water, and in ωB97M-V also in C-PCM and a vacuum, 8 runs (25 to 28 atoms): 1,140 to 2,476 s each on 8 vCPUs (AMD EPYC, Intel Xeon).", "vibrations by B3LYP-D4 in C-PCM water, in PySCF, 2 runs (25 to 28 atoms): 1,029 to 1,246 s each on 32 vCPUs (AMD EPYC).", "relaxation with outer waters by B3LYP-D4 in C-PCM water, in PySCF, 4 runs (61 atoms): 1,266 to 2,633 s each on 32 vCPUs (AMD EPYC)."]}